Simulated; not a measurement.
{"material": "amorphous SiO₂/largely crystalline HfO₂ with an oxide layer of 75% Ba and 25% Tb", "family": "dipole layers between amorphous silica and largely crystalline hafnia", "design": {"dopant": "Tb", "codopant": "Ba", "share": 75}, "added_cations_1e14_per_cm2": {"Ba": 5.44, "Tb": 1.81}, "method": "Learned potentials made this structure. NEP89 quenched the two films, and PET-MAD relaxed them, and then, with every mass set to 25 u, melted the middle of the stack at 5000 K, held it at 3200 K for 4.5 ps, cooled it to 1400 K in 9 ps and then to 100 K, and relaxed it. r²SCAN in our DFT code at 500 eV (PAW, Γ point, dipole correction) then relaxed it for up to 12 steps, towards 0.12 eV/Å. Atoms tagged 0 stayed where the potentials put them, and those tagged 2 moved as one body. The undoped stacks' and crystalline oxides' values were calculated beforehand in our DFT code, with the same PAW files. A threshold shift is the vacuum step of a blank, which is the same stack with a layer of HfO₂, less this stack's. The learned potential is poor for open 4f shells, so it melted Y in place of Tb, and only the DFT relaxation tells the two apart. There Tb is trivalent, with its 4f electrons held in the core, so their levels are left out of the gap.", "check_against_measurements": "This method missed its check: for six elements, differences between mean shifts were 0.32 V off, where 0.25 was allowed and predicting no change gives 0.44. That supports a large change's direction, and not its size. The other quantities are unchecked. No measured shift was compared for Ba. No measured shift was compared for Tb.", "limits": "There is no silicon channel, gate metal or fixed charge, and the layer was put at the interface by hand. The potentials have no explicit long-range electrostatics. PET-MAD's energies favour large dipoles more than r²SCAN's do, so it probably exaggerates differences between layers. The slab's free faces can set its gap. The melt's height is fixed by an assumed volume for each oxide, which the added thickness mostly repeats.", "note": "This is one small glass. Its step scatters from glass to glass by 0.6 to 1.2 V, depending on the layer, so only the mean of many is a prediction. A state's shares are as our DFT code divides it among the atoms, and another division would give other shares.", "caution": "Some of these results are doubtful; see the notes after them.", "zero_of_the_shifts": "The blank only adds HfO₂ to HfO₂, which should shift nothing, yet its vacuum step lies 0.26 ± 0.05 V from that of the stack with no layer, for an unknown cause. So the zero of these shifts is unsure by about that much, and those from the blank were mostly more negative than the measured ones.", "threshold_shift_of_all_cells_V": {"mean": -1.059, "standard_error": 0.084, "cells": 127, "mean_from_the_stack_with_no_layer": -0.798}, "r2SCAN": {"vacuum_step_hafnia_less_silica_eV": -0.753, "slab_gap_eV": 4.218, "highest_filled_state_shares": {"Si": 0.04, "O": 0.93, "Hf": 0.02, "Tb": 0.0, "Ba": 0.01}, "lowest_empty_state_shares": {"Si": 0.05, "O": 0.61, "Hf": 0.08, "Tb": 0.01, "Ba": 0.25}, "threshold_shift_V": -0.863, "largest_force_left_eV_per_angstrom": 0.037, "dopants": {"Ba": {"effective_coordination_number": 4.53, "oxygen_bond_angstrom": 2.677, "share_of_its_oxygens_on_Si": 0.48, "share_of_its_oxygens_on_Hf": 0.48}, "Tb": {"effective_coordination_number": 5.83, "oxygen_bond_angstrom": 2.244, "share_of_its_oxygens_on_Si": 0.1, "share_of_its_oxygens_on_Hf": 0.8}}, "Si_O_Si_bridges": 45, "oxygens_on_one_Si": 6, "O_O_bonds": 0}, "structure_from_the_learned_potentials": {"cell_angstrom": [10.5, 10.5, 30.0], "elements": "Si O Si O O O O O O Si O O O O Si Si O Si O Si O O O O Si O Si Si O O Si O O Si Si Si O O O Si O Si O O O Si Si Si Si O O O O O O O O O O O Si Si O O Si O O Si O O O O Hf O O O O O O O O O O O Hf Hf Hf O Hf O O O O O Hf Hf O O Hf O Hf O O O Hf O O O O Hf Hf O O Hf O O O O Hf Hf O O Hf Hf O O Hf O O Hf O O O Hf Hf O O O Hf O Hf O Hf O O O O Tb O Ba Ba O O O Ba Ba O O Ba Ba Tb", "tags": "11101010110010101110000110000110000010011010110111100110111000100001110011112122211211121222111221212222121122212221211121121112211112211221222211111111111111111", "positions_angstrom": [[6.103, 9.779, 10.957], [0.03, 0.626, 10.505], [2.513, 8.631, 11.827], [9.895, 1.526, 6.387], [6.18, 2.225, 12.342], [2.95, 8.216, 5.665], [3.702, 8.065, 12.712], [3.954, 6.67, 9.09], [8.717, 2.418, 12.399], [9.218, 1.249, 13.41], [7.539, 0.433, 5.619], [5.524, 9.154, 5.59], [1.241, 7.614, 11.902], [8.316, 4.594, 8.031], [7.92, 8.818, 13.053], [4.426, 3.384, 8.913], [3.634, 1.906, 12.786], [7.273, 4.606, 9.238], [1.765, 2.122, 10.883], [0.412, 2.685, 6.93], [1.203, 8.597, 7.576], [1.874, 0.763, 8.555], [1.94, 2.366, 6.514], [7.676, 6.071, 9.985], [8.99, 6.852, 10.693], [10.326, 4.081, 6.365], [7.068, 9.426, 6.06], [8.041, 10.284, 8.66], [0.317, 2.795, 8.559], [5.489, 8.445, 10.21], [1.095, 0.878, 11.78], [9.375, 7.399, 7.611], [2.1, 6.208, 7.159], [9.219, 7.242, 5.993], [4.06, 9.236, 6.32], [2.875, 1.327, 7.365], [0.364, 1.366, 13.158], [3.12, 4.274, 8.585], [8.546, 5.795, 5.668], [7.382, 3.26, 12.002], [6.475, 9.363, 12.476], [1.636, 7.568, 6.387], [8.379, 7.741, 11.896], [5.764, 4.244, 8.56], [7.483, 3.503, 10.385], [4.722, 1.881, 11.669], [8.265, 1.59, 6.496], [4.13, 8.277, 9.325], [1.169, 6.07, 11.363], [4.523, 3.03, 10.488], [7.484, 10.16, 10.162], [0.289, 7.352, 5.46], [3.415, 0.221, 6.321], [10.02, 5.762, 11.378], [2.894, 8.778, 10.21], [9.588, 9.929, 8.324], [7.173, 4.636, 12.789], [4.995, 0.441, 10.894], [8.841, 10.18, 13.122], [7.849, 1.303, 8.074], [10.303, 8.498, 8.374], [2.657, 5.803, 8.634], [1.534, 6.0, 9.759], [7.112, 9.356, 7.692], [8.732, 4.411, 6.487], [4.313, 8.902, 7.871], [8.168, 8.371, 5.459], [0.923, 1.64, 9.54], [1.953, 10.109, 12.197], [9.952, 7.883, 9.854], [4.19, 2.051, 8.01], [7.878, 3.098, 5.994], [2.597, 1.489, 17.072], [4.265, 5.893, 16.954], [0.777, 5.87, 20.993], [7.854, 10.237, 17.008], [0.767, 4.303, 24.54], [4.248, 6.226, 20.59], [4.268, 4.303, 24.54], [0.768, 9.552, 24.541], [9.52, 1.894, 22.531], [4.294, 0.773, 20.899], [0.703, 3.155, 20.024], [7.768, 9.551, 24.54], [5.981, 2.256, 20.345], [0.69, 4.136, 17.901], [4.31, 10.134, 19.107], [4.269, 9.552, 24.54], [2.315, 6.977, 20.314], [6.019, 9.869, 22.721], [6.016, 1.896, 22.531], [9.519, 9.869, 22.72], [8.054, 8.023, 19.866], [2.784, 8.768, 19.474], [7.75, 4.395, 18.304], [2.517, 8.401, 24.111], [4.265, 7.112, 24.478], [7.667, 5.083, 16.489], [9.519, 3.152, 24.113], [9.549, 5.434, 18.785], [4.269, 5.737, 23.01], [7.77, 4.302, 24.541], [7.771, 7.11, 24.481], [4.27, 1.862, 24.488], [9.509, 6.693, 20.331], [2.518, 4.621, 22.722], [9.265, 2.937, 18.061], [2.75, 3.282, 18.269], [9.519, 4.616, 22.718], [6.019, 3.152, 24.114], [9.519, 8.401, 24.112], [5.649, 8.656, 19.248], [0.768, 7.11, 24.485], [4.27, 0.49, 23.015], [2.512, 7.147, 22.527], [0.393, 8.103, 19.722], [0.769, 1.861, 24.486], [0.9, 2.48, 16.586], [4.297, 4.805, 18.576], [0.963, 9.974, 19.27], [2.52, 1.899, 22.532], [2.546, 0.878, 19.086], [9.459, 2.061, 20.341], [2.518, 3.154, 24.115], [0.818, 0.696, 20.936], [3.72, 2.267, 15.752], [2.521, 2.342, 20.454], [6.02, 4.619, 22.722], [6.019, 7.145, 22.529], [6.242, 7.07, 20.372], [7.749, 0.788, 20.913], [7.787, 3.228, 20.22], [7.756, 5.817, 20.984], [7.77, 0.487, 23.013], [0.768, 5.739, 23.011], [9.647, 0.466, 19.055], [5.865, 3.419, 18.356], [7.768, 1.86, 24.483], [0.77, 0.489, 23.014], [2.221, 5.759, 18.753], [7.771, 5.736, 23.011], [9.522, 7.144, 22.529], [6.018, 8.402, 24.111], [2.52, 9.873, 22.723], [6.257, 5.875, 18.814], [8.817, 1.672, 14.894], [5.928, 0.895, 18.888], [7.619, 9.981, 19.098], [1.044, 10.275, 17.254], [9.012, 5.471, 14.393], [6.422, 7.401, 16.573], [2.096, 5.163, 12.268], [4.244, 3.405, 20.466], [4.003, 10.361, 17.164], [5.087, 6.169, 11.964], [2.22, 7.253, 16.543], [7.769, 7.949, 14.384], [0.719, 5.244, 16.289], [2.154, 3.368, 14.069], [6.054, 1.499, 16.0], [9.657, 1.015, 16.814]]}, "structure_after_r2SCAN": {"cell_angstrom": [10.5, 10.5, 30.0], "elements": "Si O Si O O O O O O Si O O O O Si Si O Si O Si O O O O Si O Si Si O O Si O O Si Si Si O O O Si O Si O O O Si Si Si Si O O O O O O O O O O O Si Si O O Si O O Si O O O O Hf O O O O O O O O O O O Hf Hf Hf O Hf O O O O O Hf Hf O O Hf O Hf O O O Hf O O O O Hf Hf O O Hf O O O O Hf Hf O O Hf Hf O O Hf O O Hf O O O Hf Hf O O O Hf O Hf O Hf O O O O Tb O Ba Ba O O O Ba Ba O O Ba Ba Tb", "tags": "11101010110010101110000110000110000010011010110111100110111000100001110011112122211211121222111221212222121122212221211121121112211112211221222211111111111111111", "positions_angstrom": [[6.11, 9.797, 10.955], [0.095, 0.593, 10.513], [2.544, 8.659, 11.802], [9.895, 1.526, 6.387], [6.135, 2.301, 12.389], [2.95, 8.216, 5.665], [3.738, 8.07, 12.656], [3.954, 6.67, 9.09], [8.708, 2.351, 12.192], [9.241, 1.3, 13.296], [7.539, 0.433, 5.619], [5.524, 9.154, 5.59], [1.244, 7.672, 11.861], [8.316, 4.594, 8.031], [7.974, 8.876, 13.01], [4.426, 3.384, 8.913], [3.564, 1.886, 12.741], [7.264, 4.619, 9.227], [1.77, 2.17, 10.854], [0.412, 2.685, 6.93], [1.203, 8.597, 7.576], [1.874, 0.763, 8.555], [1.94, 2.366, 6.514], [7.688, 6.073, 9.979], [8.994, 6.856, 10.686], [10.326, 4.081, 6.365], [7.068, 9.426, 6.06], [8.041, 10.284, 8.66], [0.317, 2.795, 8.559], [5.497, 8.46, 10.212], [1.166, 0.908, 11.774], [9.375, 7.399, 7.611], [2.1, 6.208, 7.159], [9.219, 7.242, 5.993], [4.06, 9.236, 6.32], [2.875, 1.327, 7.365], [0.394, 1.425, 13.118], [3.12, 4.274, 8.585], [8.546, 5.795, 5.668], [7.385, 3.267, 11.974], [6.515, 9.412, 12.472], [1.636, 7.568, 6.387], [8.379, 7.751, 11.879], [5.764, 4.244, 8.56], [7.424, 3.508, 10.36], [4.707, 1.9, 11.678], [8.265, 1.59, 6.496], [4.143, 8.278, 9.324], [1.189, 6.136, 11.303], [4.518, 3.047, 10.49], [7.492, 10.166, 10.16], [0.289, 7.352, 5.46], [3.415, 0.221, 6.321], [10.052, 5.786, 11.379], [2.904, 8.811, 10.186], [9.588, 9.929, 8.324], [7.253, 4.647, 12.764], [5.019, 0.473, 10.895], [8.918, 10.216, 13.047], [7.849, 1.303, 8.074], [10.303, 8.498, 8.374], [2.657, 5.803, 8.634], [1.489, 6.052, 9.694], [7.112, 9.356, 7.692], [8.732, 4.411, 6.487], [4.313, 8.902, 7.871], [8.168, 8.371, 5.459], [0.926, 1.64, 9.537], [1.996, 10.126, 12.222], [9.948, 7.89, 9.852], [4.19, 2.051, 8.01], [7.878, 3.098, 5.994], [2.655, 1.834, 16.916], [4.31, 6.24, 16.801], [0.831, 6.213, 20.824], [7.891, 10.521, 16.85], [0.819, 4.675, 24.37], [4.295, 6.573, 20.43], [4.32, 4.676, 24.37], [0.82, 9.924, 24.371], [9.572, 2.266, 22.361], [4.341, 1.124, 20.728], [0.747, 3.498, 19.858], [7.82, 9.923, 24.37], [6.025, 2.598, 20.175], [0.738, 4.464, 17.758], [4.362, 10.476, 18.94], [4.321, 9.924, 24.37], [2.364, 7.319, 20.151], [6.071, 10.241, 22.551], [6.068, 2.268, 22.361], [9.571, 10.241, 22.55], [8.093, 8.282, 19.57], [2.837, 9.094, 19.273], [7.787, 4.707, 18.162], [2.569, 8.774, 23.941], [4.317, 7.484, 24.308], [7.678, 5.358, 16.346], [9.571, 3.524, 23.943], [9.609, 5.747, 18.616], [4.321, 6.109, 22.84], [7.822, 4.674, 24.371], [7.823, 7.482, 24.311], [4.322, 2.234, 24.317], [9.565, 7.019, 20.15], [2.57, 4.993, 22.552], [9.307, 3.243, 17.903], [2.794, 3.608, 18.116], [9.571, 4.988, 22.548], [6.071, 3.524, 23.944], [9.571, 8.773, 23.942], [5.68, 8.986, 19.111], [0.82, 7.482, 24.314], [4.322, 0.862, 22.845], [2.564, 7.52, 22.357], [0.453, 8.441, 19.574], [0.821, 2.233, 24.316], [0.95, 2.795, 16.416], [4.344, 5.152, 18.418], [1.028, 10.307, 19.119], [2.572, 2.271, 22.362], [2.601, 1.209, 18.922], [9.506, 2.404, 20.171], [2.57, 3.526, 23.945], [0.883, 1.049, 20.768], [3.756, 2.658, 15.607], [2.575, 2.684, 20.287], [6.072, 4.991, 22.552], [6.071, 7.517, 22.359], [6.288, 7.389, 20.206], [7.802, 1.142, 20.747], [7.834, 3.57, 20.066], [7.817, 6.164, 20.816], [7.822, 0.859, 22.843], [0.82, 6.111, 22.841], [9.708, 0.786, 18.906], [5.906, 3.731, 18.2], [7.82, 2.232, 24.313], [0.822, 0.861, 22.844], [2.278, 6.082, 18.6], [7.823, 6.108, 22.841], [9.574, 7.516, 22.359], [6.07, 8.774, 23.94], [2.572, 10.245, 22.553], [6.283, 6.175, 18.665], [8.808, 1.841, 14.727], [5.977, 1.224, 18.719], [7.671, 10.297, 18.953], [1.101, 10.575, 17.104], [9.078, 5.655, 14.338], [6.474, 7.746, 16.498], [2.229, 5.268, 12.124], [4.292, 3.754, 20.303], [4.067, 10.711, 16.999], [5.045, 6.086, 11.951], [2.237, 7.634, 16.44], [7.893, 8.06, 14.369], [0.759, 5.577, 16.157], [2.092, 3.514, 13.939], [6.099, 1.818, 15.874], [9.715, 1.305, 16.675]]}, "notes_on_the_results": {"known_limit": "Where our DFT code holds a lanthanide's 4f shell in the core, it uses pslibrary's PAW files with an added f projector. That projector was set by agreement with VASP, so a repeat in VASP isn't wholly independent. "}, "run_times": ["melt and quench of 2 cells with the learned potential PET-MAD, 64 runs (161 atoms): 2,252 to 5,806 s each on 4 vCPUs (AMD EPYC, Intel Xeon).", "r²SCAN relaxation in our DFT code, 127 runs (161 atoms): 147 to 1,047 s each on 16 vCPUs (AMD EPYC, Intel Xeon).", "HSE06 single point in our DFT code, 4 runs (161 atoms): 501 to 868 s each on 16 vCPUs (AMD EPYC, Intel Xeon)."]}